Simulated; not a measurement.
{"formula": "TiCu2", "space_group": "Cmcm", "property": "vacancy", "of": {"defect": "Ti vacancy", "charge": 0}, "method": {"name": "r²SCAN supercell, relaxed in a fixed cell", "program": "dft", "known_error": "In 25 pure metals the vacancy's energy was 0.3 eV from the measured one on average and up to 1.1 eV off; no alloy or metallic compound was checked, and of magnetic compounds only two oxides, whose O vacancies were 0.3 and 0.9 eV too high."}, "notes": ["It is in an antiferromagnetic supercell of 72 atoms that repeats every 10.0 Å.", "In the compound the chemical potential of Ti is at most its element's, and wherever it is lower, the vacancy costs less by as much.", "The remaining notes are on the crystal's structure and ground state.", "r²SCAN can give a metal moments that are too large, or that the real one lacks, and can choose the wrong order."], "structure": {"cell": {"a": 7.958, "b": 4.523, "c": 4.374}, "sites": [["Ti", "4c", 0, 0.2044, 0.25], ["Cu", "8g", 0.1733, 0.6871, 0.25]], "relaxed_in": "r²SCAN", "starting_structure": "a calculated one from the Materials Project"}, "values": {"formation_energy_with_its_atom_put_in_its_element_eV": 1.88, "the_same_with_no_atom_moved_eV": 2.11, "element_as": "ω-Ti (space group P6/mmm, lower in r²SCAN than its usual form)", "change_of_net_moment_muB": 1.5}, "ground_state": {"method": "r²SCAN", "program": "dft", "energy_above_hull_meV_per_atom": 0, "magnetic_order": "antiferromagnetic"}, "notes_on_the_results": {"notes": ["Relaxing moves the nearest atoms: 10 Cu by between 0.11 Å inwards and 0.04 Å outwards; 2 Ti by 0.13 Å inwards on average.", "A learned potential (PET-OMat) gave DFT its first guess, and found no other low minimum by pushing the atoms around this vacancy."]}, "run_times": {"this_property": ["The learned potential PET-OMat, relaxations of a supercell with a vacancy (71 atoms, 1 defect position): 29 s on 16 vCPUs (AMD EPYC).", "r²SCAN relaxation in a fixed cell, 2 runs (18 k-points, spin-polarised, 4 steps): 2.9 min (72 atoms) and 3.3 min (71 atoms) on 16 vCPUs (AMD EPYC).", "r²SCAN single point, 2 runs (spin-polarised): 2.2 min (71 atoms, 18 k-points) and 2.2 min (12 atoms, 960 k-points) on 16 vCPUs (AMD EPYC).", "r²SCAN single point (12 atoms, 108 k-points, spin-polarised): 12 s on 4 vCPUs (AMD EPYC).", "r²SCAN single point (71 atoms, 160 k-points, spin-polarised): 6.3 min on 32 vCPUs (AMD EPYC).", "Together these used 6.3 vCPU-hours.", "Its runs, timed or not, include those on the perfect crystal, but not any shared ones behind its element's energy."]}}